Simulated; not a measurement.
{"formula": "TmPt2Sn", "space_group": "P6_3/mmc", "property": "relaxed structure and formation energy", "method": {"name": "r²SCAN", "program": "our DFT code", "known_error": "On compounds of trivalent lanthanides with 4f in the core in our tests, it missed measured volumes by 1.5% and five formation enthalpies by 0.1 eV per atom on average. Its competing phases and elements may have used one too. Put on one zero, their energies agreed within 0.13 meV per atom in nine of ten, but about one magnetic run in fifty ended in another state."}, "notes": ["A learned potential took the relaxation's first steps, and DFT finished it. No distortion of lower symmetry was looked for, except any that an order of spins or orbitals brings, so the crystal may be unstable against one.", "The values with spin–orbit coupling rest on a further run, with no atom moved. All the others leave it out. In our tests on six compounds, our DFT code and VASP differed by 0.01 eV per atom on average in the coupling's effect on the formation energy. The coupling's change in the states at the Fermi level is from a coarse mesh of k-points, which in our tests left it up to 0.06 per eV per atom off.", "The hull is built from a list of measured and predicted phases of these elements, in the same method. Most of those were relaxed by a learned potential and then loosely by DFT, which in a few left the potential's cell as it was.", "The states at the Fermi level are averaged over about 0.1 eV.", "The formation energy is relative to hcp Tm (taken without spin, though weak 5d moments would lower it by about 25 meV per atom), fcc Pt and grey Sn.", "Tm is calculated as trivalent, with its 4f electrons held in the core, so their moment and levels are left out. Its PAW file is pslibrary's, regenerated with an added f projector that was set by agreement with VASP.", "Holding 4f in the core leaves false steps in formation energy from one lanthanide to the next. The energy above the hull mostly cancels these steps. r²SCAN puts grey tin, the reference for Sn, about 0.1 eV per atom too far below white tin, the metal (against the real difference in Mehl et al., arXiv:2010.07168). So a metal's formation energy can be about 0.1 eV too high for each Sn atom, as our fit to measured intermetallics also finds, with a wide scatter. That changes its energy above the hull only where elemental Sn is a competing phase. A frozen 4f shell overstates the lanthanides' contraction. In our r²SCAN tests against measured cells, insulators' volumes were typically 2% too large with Pr or Nd and 1 to 2% too small with Dy to Tm, against 0.5% too large with Y, La or Lu.", "Its values with spin–orbit coupling are our DFT code's without it, plus the changes that VASP finds in r²SCAN, since our DFT code can't add it with our PAW files that hold 4f electrons in the core."], "values": {"formation_energy_eV_per_atom": -1.112, "energy_above_hull_meV_per_atom": 0, "band_gap_eV": 0.0, "states_at_fermi_level_per_eV_per_atom": 0.41, "unenhanced_sommerfeld_coefficient_mJ_per_K2_per_mol_of_atoms": 0.98, "density_g_per_cm3": 14.32, "volume_Å3_per_atom": 19.65, "magnetic_order_without_4f_moments": "none", "formation_energy_with_spin_orbit_eV_per_atom": -1.082, "band_gap_with_spin_orbit_eV": 0.0, "states_at_fermi_level_with_spin_orbit_per_eV_per_atom": 0.41, "dimensions_of_bonding": 3, "is_polar": false, "nearest_neighbours_Å": {"Pt–Sn": 2.72, "Tm–Pt": 2.97}, "neighbours": {"Tm": "8 Pt (6 at 2.97 and 2 at 3.05 Å) and 6 Sn at 3.43 Å", "Pt": "3 Sn at 2.72 Å, 4 Pt (1 at 2.87 and 3 at 3.06 Å) and 4 Tm (3 at 2.97 and 1 at 3.05 Å)", "Sn": "6 Pt at 2.72 Å and 6 Tm at 3.43 Å"}, "lowest_mixture_of_other_formulas": [{"formula": "TmPtSn", "space_group": "P-62m", "share_of_atoms": 0.5, "formation_energy_eV_per_atom": -1.193, "structure_is_from": "the Materials Project"}, {"formula": "TmPt3", "space_group": "Pm-3m", "share_of_atoms": 0.333, "formation_energy_eV_per_atom": -1.175, "structure_is_from": "the Materials Project"}, {"formula": "PtSn", "space_group": "P6_3/mmc", "share_of_atoms": 0.167, "formation_energy_eV_per_atom": -0.607, "structure_is_from": "the Materials Project"}], "energy_above_that_mixture_meV_per_atom": -23}, "structure": {"cell": {"a": 4.499, "c": 8.968}, "sites": [["Tm", "2c", "1/3", "2/3", 0.25], ["Pt", "4f", "1/3", "2/3", 0.5898], ["Sn", "2a", 0, 0, 0]], "relaxed_in": "r²SCAN", "before_relaxation": {"source": "a calculated one from the Open Quantum Materials Database", "space_group": "P6_3/mmc", "cell": {"a": 4.535, "c": 8.991}, "sites": [["Tm", "2c", "1/3", "2/3", 0.25], ["Pt", "4f", "1/3", "2/3", 0.5904], ["Sn", "2a", 0, 0, 0]]}}, "notes_on_the_results": {"notes": ["Learned potentials relaxed some other structures of this formula and put them higher, and DFT didn't calculate them, so one may still be lower. Of those with another symmetry than this one, the nearest are in space groups Pnma and Fm-3m, and are estimated to lie about 85 and 135 meV per atom higher.", "The relaxed crystal is itself among the listed phases, one from OQMD.", "No lower state came from starting with parallel spins."]}, "run_times": {"relaxation_and_ground_state": ["Our DFT code, r²SCAN single point, 5 runs (8 atoms): from 8 s (75 k-points, spin-polarised) to 12 s (256 k-points, spin-polarised, light settings) on 4 vCPUs (AMD EPYC), summing to 47 s.", "Our DFT code, r²SCAN relaxation (8 atoms, 320 k-points, 5 steps): 14 s on 4 vCPUs (AMD EPYC).", "Our DFT code, r²SCAN relaxation (8 atoms, 726 k-points, 4 steps): 10 s on 16 vCPUs (AMD EPYC).", "Our DFT code, r²SCAN single point with band energies (8 atoms, 405 k-points, bands at 147 k-points): 20 s on 4 vCPUs (AMD EPYC)."]}}